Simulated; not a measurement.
{"formula": "Cr4ZnC2P", "space_group": "P-6m2", "property": "orbital make-up of the electronic states", "method": {"name": "r²SCAN, with Löwdin's projections of the states", "program": "our DFT code", "known_error": "In our tests on 61 crystals, our DFT code and VASP agreed within 0.05 eV on a centre and 1 point on a share nine times in ten, but another choice of orbitals often changes a share by 10 to 60% of itself, and typically moves a centre by 0.1 eV, or by 0.3 for an early metal's d and 0.7 for a metal's p."}, "notes": ["Our DFT code projects the states on free atoms' orbitals, made orthogonal by Löwdin's method, and our own script averages over energy, so counts and shares are approximate.", "A shell's centre is the mean energy of the middle 80% of its filled states, over all its element's atoms, and its marks are the means around their 10% and 90% points. Its count includes its share of the bonds, so a formally empty shell has one too.", "In our tests against measurement (in arXiv:1505.05245 and arXiv:2007.11150), r²SCAN put the d states of Zn and Cd 1.6 to 3.2 eV too high.", "Energies are from the Fermi level, and states are counted down to −17 eV. A shell may have gaps between its marks, so its centre is a mean and needn't be a level. Weight in a distant band can pull a mark far out, and the centre too.", "Densities of states are of both spins, and are converged to about 5%, except beside narrow peaks and in dips. Those at the Fermi level are averaged over about 0.1 eV, so beside a steep edge they take in its tail.", "The rest of the states lies in shells that aren't named, such as most elements' outer s, or in no orbital, as between the atoms. Most metals' empty p shells aren't projected on, so their neighbours' counts and shares take in part of that weight.", "The remaining notes are on the crystal's structure and ground state.", "r²SCAN puts the magnetic metals Cr, Fe and Co too low in energy beside many of their compounds, so one that has been made can seem unstable, most of all where that element is among its competing phases.", "r²SCAN can give a metal moments that are too large, or that the real one lacks, and can choose the wrong order."], "structure": {"cell": {"a": 3.024, "c": 11.654}, "sites": [["Cr", "2g", 0, 0, 0.357], ["Cr", "2h", "1/3", "2/3", 0.1805], ["Zn", "1a", 0, 0, 0], ["C", "2i", "2/3", "1/3", 0.2632], ["P", "1d", "1/3", "2/3", 0.5]], "relaxed_in": "r²SCAN", "starting_structure": "a calculated one from the Open Quantum Materials Database"}, "values": {"filled_shells": {"Cr 3d": {"electrons_per_atom": 5.1, "centre_eV": -2.59, "lower_mark_eV": -6.5, "upper_mark_eV": -0.5}, "Zn 3d": {"electrons_per_atom": 10.0, "centre_eV": -7.21, "lower_mark_eV": -7.5, "upper_mark_eV": -6.9}, "C 2p": {"electrons_per_atom": 3.3, "centre_eV": -4.44, "lower_mark_eV": -6.3, "upper_mark_eV": -2.1}, "P 3p": {"electrons_per_atom": 3.6, "centre_eV": -4.21, "lower_mark_eV": -7.3, "upper_mark_eV": -1.2}}, "states_at_the_fermi_level_per_eV_per_atom": 0.61, "mean_states_per_eV_per_atom_in_ranges_from_the_fermi_level": {"−1.5 to 0 eV": 0.69, "−0.3 to 0 eV": 0.48, "0 to 0.3 eV": 0.52, "0 to 1.5 eV": 0.5}, "shares_at_the_fermi_level_percent": {"Cr 3d": 75, "P 3p": 9, "C 2p": 8, "the rest": 8}, "states_at_the_fermi_level_per_eV_per_atom_of_its_element": {"Cr 3d": 0.91, "Zn 3d": 0.006, "C 2p": 0.19, "P 3p": 0.42}}, "ground_state": {"method": "r²SCAN", "program": "our DFT code", "energy_above_hull_meV_per_atom": 93, "magnetic_order": "antiferromagnetic"}, "notes_on_the_results": {"notes": ["Within 1.5 eV of the Fermi level the density of states, per eV and atom and averaged over about 0.1 eV, is highest (0.95) at the lower end of that range. Within 1.5 eV of the Fermi level it is lowest (0.29) at +1.00 eV."]}, "run_times": {"this_property": ["Our DFT code, r²SCAN single point with density of states (16 atoms, 507 k-points, 1,875-point k-mesh for the density of states, spin-polarised): 2.0 min on 16 vCPUs (Intel Xeon)."]}}